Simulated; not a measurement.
{"formula": "RaFeF6", "space_group": "C2/m", "property": "orbital make-up of the electronic states", "method": {"name": "r²SCAN+U (U = 2.5 eV on Fe), with Löwdin's projections of the states", "program": "our DFT code", "known_error": "In our tests on eleven compounds of Cr to Ni, VASP's U, which acts on other orbitals than our DFT code's, gave the d states 1 to 9 points more of the valence edge, in one made the lowest empty state another band's, and moved the d states' centre up by up to 0.4 eV and the anion's p down by up to 0.6 in the five where those were compared, while another choice of orbitals often changes a share by 10 to 60% of itself."}, "notes": ["Our DFT code projects the states on free atoms' orbitals, made orthogonal by Löwdin's method, and our own script averages over energy, so counts and shares are approximate.", "A shell's centre is the mean energy of the middle 80% of its filled states, over all its element's atoms, and its marks are the means around their 10% and 90% points. Its count includes its share of the bonds, so a formally empty shell has one too.", "What a shell has below the lowest energy that is counted, as in the 2s bands of N, O and F, is left out, so its count can be short.", "Energies are from the valence-band top, and states are counted down to −12 eV. A shell may have gaps between its marks, so its centre is a mean and needn't be a level. Weight in a distant band can pull a mark far out, and the centre too.", "The U lowers the filled states of the shell that it acts on and raises the empty ones, so these figures depend on its size.", "The shares of the highest filled and the lowest empty state are means over any states that are degenerate with them. Those within 0.3 eV can differ, since a flatter band nearby can outweigh that state.", "The rest of the states lies in shells that aren't named, such as most elements' outer s, or in no orbital, as between the atoms. Most metals' empty p shells aren't projected on, so their neighbours' counts and shares take in part of that weight.", "The empty d shell of Ra is projected on for the shares, and not for the counts.", "The d shell of Ra is wide enough to take in part of the neighbours' states, so its weight in the filled states can be too high.", "The values leave out spin–orbit coupling.", "The remaining notes are on the crystal's structure and ground state.", "Nearly all the compounds of Ra from which the hull is built are copies of like elements' compounds, so a missing competing phase is likelier than usual.", "In our tests on five chlorides and bromides, the gap in r²SCAN with a U was up to 1.5 eV too narrow. We have tested no fluoride, whose gap may be several eV too narrow.", "r²SCAN+U can choose the wrong magnetic order, or give one to a crystal that really has none.", "With a U, an order of the d orbitals can distort a crystal far more than it really does."], "caution": "The crystal's structure or ground state is in some doubt; see the notes after the results.", "values": {"filled_shells": {"Fe 3d": {"electrons_per_atom": 5.4, "centre_eV": -5.94, "lower_mark_eV": -7.2, "upper_mark_eV": -2.3}, "F 2p": {"electrons_per_atom": 5.6, "centre_eV": -2.66, "lower_mark_eV": -4.9, "upper_mark_eV": -1.4}}, "shares_within_0.3_eV_of_the_valence_band_top_percent": {"F 2p": 71, "Fe 3d": 25, "Ra 6d": 1, "the rest": 3}, "shares_within_0.3_eV_of_the_conduction_band_bottom_percent": {"F 2p": 57, "Fe 3d": 39, "Ra 6d": 1, "the rest": 3}, "shares_of_the_highest_filled_state_percent": {"F 2p": 73, "Fe 3d": 24, "the rest": 3}, "shares_of_the_lowest_empty_state_percent": {"F 2p": 53, "Fe 3d": 41, "Ra 6d": 2, "the rest": 4}, "other_spins_edge_below_the_valence_band_top_eV": 0.95, "other_spins_edge_above_the_conduction_band_bottom_eV": 1.86, "top_and_bottom_have_opposite_spins": false}, "structure": {"cell": {"a": 6.338, "b": 7.364, "c": 5.201, "beta": 102.37}, "sites": [["Ra", "2a", 0, 0, 0], ["Fe", "2d", 0, 0.5, 0.5], ["F", "4i", 0.2387, 0, 0.5665], ["F", "8j", 0.096, 0.3243, 0.7619]], "relaxed_in": "r²SCAN+U (U = 2.5 eV on Fe)", "starting_structure": "a guess, made by putting other elements into another crystal's structure, with its cell estimated from like compounds, by learned potentials and a fit to DFT's volumes"}, "ground_state": {"method": "r²SCAN+U", "program": "our DFT code", "energy_above_hull_meV_per_atom": 0, "magnetic_order": "ferromagnetic", "kind_of_order_is_decided_in_this_method": false}, "notes_on_the_results": {"notes": ["The remaining notes are on the crystal's structure and ground state.", "The crystal's relaxation began in space group R-3m with 8 atoms in the primitive cell, and didn't keep that symmetry.", "The magnetic order is undecided, since the lowest states are too close to rank with confidence.", "The electrons with a U may settle in several states, and this is the lowest that a search found in this cell."]}, "run_times": {"this_property": ["Our DFT code, r²SCAN+U single point with density of states, 2 runs (8 atoms, 6×6×6 k-mesh, 1,584-point k-mesh for the density of states, spin-polarised): 22 to 24 s each on 16 vCPUs (AMD EPYC).", "Of these, the runs added for the analysis of the shells (methods run: r²SCAN+U) used 6.4 vCPU-minutes.", "Of these, the runs added for the analysis of the band edges (methods run: r²SCAN+U) used 5.9 vCPU-minutes.", "A calculation may also rest on runs that weren't added for it."]}}